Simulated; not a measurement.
{"formula": "HfCrGe", "space_group": "P-62m", "property": "plasma frequency and Fermi velocity", "method": {"name": "r²SCAN", "program": "The DFT code and BoltzTraP2 26.3.1", "known_error": "In our tests on 28 metals, its plasma frequencies missed the measured ones by 13% in the median and were mostly too high, most of all in the magnets Fe and FeSn, at 1.7 and 2.6 times the measured."}, "notes": ["BoltzTraP2 interpolated the bands from 140 irreducible k-points. The sums over the Fermi surface are at 300 K, without spin–orbit coupling. The plasma frequency is Drude's, unscreened. All electrons are taken to have one mean free path λ, which isn't calculated. Correlations that make electrons heavier are left out.", "These are the figures of the magnetic order that is given, and can change much with that order.", "The remaining notes are on the crystal's structure and ground state.", "r²SCAN puts the magnetic metals Cr, Fe and Co too low in energy beside many of their compounds, so one that has been made can seem unstable, most of all where that element is among its competing phases.", "r²SCAN can give a metal moments that are too large, or that the real one lacks, and can choose the wrong order."], "caution": "Some of these results are doubtful; see the notes after them.", "structure": {"cell": {"a": 6.774, "c": 3.711}, "sites": [["Hf", "3f", 0.4104, 0, 0], ["Cr", "3g", 0.7555, 0, 0.5], ["Ge", "1a", 0, 0, 0], ["Ge", "2d", "1/3", "2/3", 0.5]], "relaxed_in": "r²SCAN", "starting_structure": "a calculated one from the Alexandria database"}, "values": {"plasma_frequency_eV": 3.09, "rms_fermi_velocity_1e5_m_per_s": 3.57, "resistivity_times_mean_free_path_1e-16_ohm_m2": 20.1, "lowest_plasma_frequency_eV": 1.47, "highest_plasma_frequency_eV": 4.94, "resistivity_times_mean_free_path_along_best_axis_1e-16_ohm_m2": 8.19, "resistivity_times_mean_free_path_along_worst_axis_1e-16_ohm_m2": 72.8, "spin_polarisation_of_current_percent": 20}, "ground_state": {"method": "r²SCAN", "program": "dft", "energy_above_hull_meV_per_atom": 40, "magnetic_order": "ferromagnetic"}, "notes_on_the_results": {"notes": ["The plasma frequency is 1.47 eV in the ab plane and 4.94 along c, with a root mean square of 3.09.", "The resistivity times λ is 72.8 × 10⁻¹⁶ Ω m² in the ab plane and 8.19 along c, with a harmonic mean of 20.1.", "The mean plasma frequency is 2.40 eV for the majority spin and 1.95 eV for the minority spin, which add in squares. In these sums the two spins have 0.16 and 0.31 states per eV and atom, with root-mean-square velocities of 4.76 and 2.77 × 10⁵ m/s. With one relaxation time, the current's spin polarisation is 20%, in favour of the majority spin.", "Its free electrons move almost only along one direction. Such a metal often opens a gap by a Peierls distortion, which needs a larger cell or less symmetry than the relaxation allows.", "The remaining notes are on the crystal's structure and ground state.", "The crystal lies 40 meV per atom above another structure of this formula, one from our own calculations in space group I4/mmm."]}, "run_times": {"this_property": ["r²SCAN single point with band energies, 3 runs (9 atoms, 832 k-points, spin-polarised): from 19 s (bands at 56 k-points) to 48 s (bands at 320 k-points) on 16 vCPUs (AMD EPYC), summing to 93 s.", "BoltzTraP2, band interpolation and Boltzmann transport, 2 runs (9 atoms, 12 bands): 7 s (56 irreducible k-points) and 7 s (140 irreducible k-points) on 4 vCPUs (AMD EPYC).", "Together these used 26 vCPU-minutes."]}}